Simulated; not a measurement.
{"formula": "LiBaCrF6", "space_group": "P2_1/c", "property": "orbital make-up of the electronic states", "method": {"name": "r²SCAN+U (U = 1 eV on Cr), with Löwdin's projections of the states", "program": "our DFT code", "known_error": "In our tests on eleven compounds of Cr to Ni, VASP's U, which acts on other orbitals than our DFT code's, gave the d states 1 to 9 points more of the valence edge, in one made the lowest empty state another band's, and moved the d states' centre up by up to 0.4 eV and the anion's p down by up to 0.6 in the five where those were compared, while another choice of orbitals often changes a share by 10 to 60% of itself."}, "notes": ["Our DFT code projects the states on free atoms' orbitals, made orthogonal by Löwdin's method, and our own script averages over energy, so counts and shares are approximate.", "A shell's centre is the mean energy of the middle 80% of its filled states, over all its element's atoms, and its marks are the means around their 10% and 90% points. Its count includes its share of the bonds, so a formally empty shell has one too.", "What a shell has below the lowest energy that is counted, as in the 2s bands of N, O and F, is left out, so its count can be short.", "Energies are from the valence-band top, and states are counted down to −12 eV, or −17 for Ba 5p. A shell may have gaps between its marks, so its centre is a mean and needn't be a level. Weight in a distant band can pull a mark far out, and the centre too.", "The U lowers the filled states of the shell that it acts on and raises the empty ones, so these figures depend on its size.", "The shares of the highest filled and the lowest empty state are means over any states that are degenerate with them. Those within 0.3 eV can differ, since a flatter band nearby can outweigh that state.", "The rest of the states lies in shells that aren't named, such as most elements' outer s, or in no orbital, as between the atoms. Most metals' empty p shells aren't projected on, so their neighbours' counts and shares take in part of that weight.", "The empty d shell of Ba is projected on for the shares, and not for the counts.", "The d shell of Ba is wide enough to take in part of the neighbours' states, so its weight in the filled states can be too high.", "These states are calculated without spin–orbit coupling, which would split Ba 5p.", "The remaining notes are on the crystal's structure and ground state.", "In our tests on five chlorides and bromides, the gap in r²SCAN with a U was up to 1.5 eV too narrow. We have tested no fluoride, whose gap may be several eV too narrow.", "r²SCAN+U can choose the wrong magnetic order, or give one to a crystal that really has none."], "caution": "The crystal's structure or ground state is in some doubt; see the notes after the results.", "structure": {"cell": {"a": 5.379, "b": 10.381, "c": 8.618, "beta": 91.04}, "sites": [["Li", "4e", 0.2403, 0.0899, 0.1791], ["Ba", "4e", 0.3021, 0.6862, 0.0029], ["Cr", "4e", 0.2393, 0.0876, 0.7685], ["F", "4e", 0.077, 0.6598, 0.6941], ["F", "4e", 0.1032, 0.5826, 0.2922], ["F", "4e", 0.1649, 0.0921, 0.5504], ["F", "4e", 0.3398, 0.104, 0.979], ["F", "4e", 0.3971, 0.2476, 0.242], ["F", "4e", 0.4605, 0.5053, 0.7989]], "relaxed_in": "r²SCAN+U (U = 1 eV on Cr)", "starting_structure": "a calculated one from the Materials Project"}, "values": {"filled_shells": {"Ba 5p": {"electrons_per_atom": 6.0, "centre_eV": -10.59, "lower_mark_eV": -10.7, "upper_mark_eV": -9.6}, "Cr 3d": {"electrons_per_atom": 3.9, "centre_eV": -2.04, "lower_mark_eV": -4.9, "upper_mark_eV": -0.1}, "F 2p": {"electrons_per_atom": 5.7, "centre_eV": -3.59, "lower_mark_eV": -4.9, "upper_mark_eV": -2.5}}, "shares_within_0.3_eV_of_the_valence_band_top_percent": {"Cr 3d": 70, "F 2p": 26, "Ba 5d": 1, "the rest": 3}, "shares_within_0.3_eV_of_the_conduction_band_bottom_percent": {"Cr 3d": 73, "F 2p": 19, "Ba 5d": 1, "the rest": 7}, "shares_of_the_highest_filled_state_percent": {"Cr 3d": 67, "F 2p": 31, "the rest": 2}, "shares_of_the_lowest_empty_state_percent": {"Cr 3d": 73, "F 2p": 17, "Ba 5d": 3, "the rest": 7}, "other_spins_edge_below_the_valence_band_top_eV": 2.22, "other_spins_edge_above_the_conduction_band_bottom_eV": 0.84, "top_and_bottom_have_opposite_spins": false}, "ground_state": {"method": "r²SCAN+U", "program": "our DFT code", "energy_above_hull_meV_per_atom": 3, "magnetic_order": "ferromagnetic", "kind_of_order_is_decided_in_this_method": false}, "notes_on_the_results": {"notes": ["The highest energy at which Ba 5p holds most of the states is −10.41 eV, and the next band begins 4.85 eV above that.", "The remaining notes are on the crystal's structure and ground state.", "The magnetic order is undecided, since the lowest states are too close to rank with confidence.", "The gap depends on the order: in r²SCAN+U and on the same k-points, another state, with opposed spins and no net moment, has a gap that is 0.10 eV wider."]}, "run_times": {"this_property": ["Our DFT code, r²SCAN+U single point with density of states, 2 runs (36 atoms, 45 k-points, 462-point k-mesh for the density of states, spin-polarised): 5.4 to 13 min each on 16 vCPUs (AMD EPYC).", "Of these, the runs added for the analysis of the shells (methods run: r²SCAN+U) used 86 vCPU-minutes.", "Of these, the runs added for the analysis of the band edges (methods run: r²SCAN+U) used 3.4 vCPU-hours.", "A calculation may also rest on runs that weren't added for it."]}}